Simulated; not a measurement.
{"formula": "BaSe", "space_group": "Fm-3m", "property": "an insulator's quasiparticle gap, as photoemission measures it", "method": {"name": "G₀W₀, starting from the crystal as relaxed in r²SCAN+rVV10", "program": "dft", "settings": {"start": "PBE"}, "as_run": ["G₀W₀ from PBE, by the DFT code, on the structure that r²SCAN+rVV10 relaxed in the DFT code, with the screening's full dependence on frequency and without spin–orbit coupling or phonons."], "by_quantity": ["band gap, least direct gap: G₀W₀ from PBE"], "in_general": "One step of many-body perturbation theory corrects a starting functional's band edges for screened exchange and correlation. Excitons, phonons and spin–orbit coupling, which usually lower absorption edges, are left out. Started from r²SCAN it averaged 0.1 eV above 24 simple solids' measured gaps, and started from HSE06 0.3, scattering by 0.2. From r²SCAN, shallow filled d levels left gaps too narrow, by 1.4 eV in CuCl and 0.5 in ZnO, probably partly because our basis is incomplete. The DFT code calculates the quasiparticle levels. Our own scripts extrapolate them in plane waves and k-points, interpolate the corrections onto the crystal's denser bands, and for heavy atoms may estimate spin–orbit coupling from its effect in r²SCAN.", "caveats": ["One step of GW depends on its start. From PBE it usually leaves gaps too narrow, most with shallow filled d levels, or where it more than doubles PBE's gap."]}, "notes": ["G₀W₀ from PBE, by the DFT code, on the structure that r²SCAN+rVV10 relaxed in the DFT code, with the screening's full dependence on frequency and without spin–orbit coupling or phonons."], "structure": {"cell": {"a": 6.608}, "sites": [["Ba", "4a", 0, 0, 0], ["Se", "4b", 0.5, 0.5, 0.5]], "relaxed_in": "r²SCAN+rVV10", "starting_structure": "a measured one from the Crystallography Open Database"}, "values": {"band_gap_by_G₀W₀_from_PBE_in_eV": 3.42, "least_direct_gap_by_G₀W₀_from_PBE_in_eV": 3.64, "excess_of_the_least_direct_gap_over_the_band_gap_by_G₀W₀_from_PBE_in_eV": 0.22}, "notes_on_the_results": {"notes": ["Band gap by G₀W₀: 3.42 eV, indirect, from Γ to X. The least direct gap is 3.64 eV, at X.", "In PBE, G₀W₀'s two edge states lie 1.98 eV apart. With bare exact exchange in place of PBE's exchange and correlation they would lie 8.5 eV apart, so screening takes back 5.1 eV. The quasiparticles' weights Z are 0.76 at the top and 0.80 at the bottom.", "Convergence: 64 k-points, with the screening and the empty bands cut off at 100 eV, give an unconverged 3.08 eV. Extrapolating the mesh, from 27 and 64 points, changes that by +0.06 eV. Extrapolating the basis, by runs with harder PAW files and cutoffs of up to 400 eV on a coarser mesh, and by a remainder that is fitted to higher cutoffs in small cells, changes it by +0.28 eV. The numerical error is about ±0.07 eV, mostly from the basis.", "Spin–orbit coupling narrows r²SCAN's gap by 0.13 eV."], "on_the_method": {"caveats": ["The numerical error is about ±0.07 eV, mostly from the basis."], "uncertainty_of_the_calculation": {"band gap": "0.07 eV"}}}, "run_times": {"this_calculation": ["G₀W₀@PBE quasiparticle energies with their ground state, 6 runs (2 atoms): from 5 s (2×2×2 k-mesh, 177 bands, 100 eV screening cutoff) to 6.0 min (2×2×2 k-mesh, 1,324 bands, 400 eV screening cutoff) on 4 vCPUs (AMD EPYC), summing to 7.8 min.", "r²SCAN+rVV10 single point with band energies (2 atoms, 5×5×5 k-mesh, bands at 7 k-points): 2 s on 4 vCPUs (Intel Xeon).", "r²SCAN single point, 2 runs (2 atoms): 1 s (5×5×5 k-mesh) and 1 s (8×8×8 k-mesh) on 4 vCPUs (Intel Xeon).", "r²SCAN single point with band energies, 3 runs (2 atoms, 5×5×5 k-mesh): from 1 s (bands at 47 k-points) to 1 s (bands at 11 k-points) on 4 vCPUs (Intel Xeon), summing to 3 s.", "r²SCAN+SOC single point with band energies (2 atoms, 5×5×5 k-mesh, with a search for the band edges over many further k-points): 25 s on 4 vCPUs (Intel Xeon).", "Together these used 33 vCPU-minutes."]}}